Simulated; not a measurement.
{"formula": "Rb2ZnO2", "space_group": "Ibam", "property": "spin–orbit splittings at the band edges", "method": {"name": "r²SCAN with spin–orbit coupling", "program": "dft", "known_error": "In our tests on 11 semiconductors with no atom heavier than tellurium, r²SCAN's split-off energies were typically 5% under the measured ones (in Carrier and Wei, arXiv:cond-mat/0403409), while its gaps are usually too narrow, and its spin splittings have had only one test against measurement (Sakano et al., arXiv:1205.3005)."}, "notes": ["The bands, and so the gap, were made self-consistent with spin–orbit coupling, with no atom moved.", "The crystal has an inversion, which with time reversal keeps every level twofold, so no band's spins are split.", "Coordinates of k are in the reciprocal axes of the conventional cell.", "The remaining notes are on the crystal's structure and ground state.", "The gap in r²SCAN is typically 20 to 30% too narrow, by our tests."], "values": {"r²SCAN_gap_without_the_coupling_eV": 2.61, "r²SCAN_gap_with_the_coupling_eV": 2.61, "valence_top_at": "near k = (0.15, 0, 0.15)", "conduction_bottom_at": "Γ", "valence_spin_splitting_meV": 0, "valence_spin_splitting_coefficient_α_eV_Å": 0, "conduction_spin_splitting_meV": 0, "conduction_spin_splitting_coefficient_α_eV_Å": 0}, "structure": {"cell": {"a": 6.245, "b": 11.028, "c": 5.468}, "sites": [["Rb", "8j", 0.1491, 0.347, 0], ["Zn", "4a", 0, 0, 0.25], ["O", "8j", 0.1726, 0.0917, 0]], "relaxed_in": "r²SCAN", "starting_structure": "a calculated one from the Alexandria database"}, "ground_state": {"method": "r²SCAN", "program": "dft", "energy_above_hull_meV_per_atom": 8, "magnetic_order": "none"}, "notes_on_the_results": {"notes": ["Without the coupling, neither edge is a threefold level that lies clear of the other bands, so no split-off energy is given.", "The remaining notes are on the crystal's structure and ground state.", "The crystal lies 8 meV per atom above another structure of this formula, a measured one (COD 1528175) in space group P2_1/c."]}, "run_times": {"this_property": ["r²SCAN+SOC single point with band energies (10 atoms, 48 k-points, with a search for the band edges over many further k-points): 23 s on 16 vCPUs (Intel Xeon)."]}}